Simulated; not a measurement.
{"film": "amorphous Ga–Zn oxide (Ga:Zn = 5:1)", "defect": "one added H", "method": "Plane-wave PAW DFT in VASP 6.6.1, with the potentials In_d, Ga_d_GW, Zn, O and H, at 450 eV, in a periodic amorphous cell of about 72 metal atoms, made self-consistent at the one k-point (¼, ¼, ¼). Each run begins with a rough one in PBEsol, which in a charged cell gives a BRMIX warning, as it starts from neutral atoms. Every run is a single point at a structure that r²SCAN relaxed in our DFT code, in a cell that a learned potential had quenched. A defect's structure is a minimum from a search about one site. It needn't be the lowest there, nor its charge the stable one. The cell has one defect for about 100 O, and a uniform background cancels any charge. Its O are matched to the perfect film's by the least movement, which also names any vacant site, and a distance from the defect is from the nearest of that site and its H. r²SCAN and LAK are meta-GGAs, and HSE06 is a screened hybrid. A shift is a core electron's binding energy, as XPS sees it, less its element's mean in the perfect cell. An initial-state shift has no hole, and is that of the depth of r²SCAN's 1s level, for the metals too. A shift with the hole comes from the cost in total energy of taking an electron from one atom's O 1s, In 3d, Ga 2p or Zn 2p shell and out of the cell, while the valence electrons relax, without spin, and the atoms and the other core electrons are held. That cost less the 1s level's depth is set against its mean over eight O, or two atoms of that metal, drawn at random from the perfect cell, and the difference is added to the initial-state shift. A defect's cell is aligned with the perfect one on the levels of the half of the atoms that lie furthest from the defect. The atoms described are any hydroxyl's O, the nearest metal to any H on metal and, where electrons are trapped, the nearby metal or pair of metals whose spheres gain most s electrons in r²SCAN. Beside an H, those must also match the metals that hold the electrons in our DFT code. If that leaves no O or no metal, the most changed one is added, which is that within 4 Å whose 1s level the defect moves most, up or down. In, Ga and Zn count as bonded to O within 2.65, 2.35 and 2.5 Å, and to H within 2.45, 2.2 and 2.25, and H to O within 1.3.", "film's_making": "The film is modelled by 8 cubic, periodic and stoichiometric cells of 174 atoms, with no surface and no hydrogen of their own. A learned potential cooled each from a melt, at 10 K/ps from 1,900 to 700 K, at no pressure. r²SCAN relaxed the cells to zero pressure, though a cube keeps a shear stress of about 1 GPa, and aged them: it put a vacancy (neutral, and +2) or a proton at each O, or a hydride beside each metal atom, relaxed, undid that and relaxed again, and kept any form that was over 0.04 eV lower with no O–O or metal–metal bond. A wider search can still find lower ones. A sputtered or ALD film isn't made so, and its structure may differ.", "known_errors": "An initial-state shift can have the wrong sign beside a defect: in our first 450 or so defects, r²SCAN's hole added 0.4 to 1.0 eV at a hydroxyl, and took 0.3 to 1.0 eV from a metal with trapped electrons, 0.2 ± 0.1 from a hydride's metal and 0.1 ± 0.2 from an O beside a vacancy. Beside a charged defect that was alone, with no free carriers, the shifts would be roughly 0.2 eV higher for each positive charge and lower for each negative one, which can be 100% of them, and that isn't added. The few drawn atoms leave the zero of the shifts with a hole unsure by about 0.04 eV, or 8% of a shift of 0.5 eV. In five defects' cells, a cutoff of 600 eV or four k-points moved r²SCAN's shifts by at most 0.01 eV, or 2% of their mean size. Between gases, such shifts were within about 5% of those of PySCF with all electrons, though each metal had only two or three gases. No larger cell was tried, and no second code has repeated a film.", "lab_check": "Against hydroxyls' measured O 1s shifts in eight crystalline hydroxides and oxyhydroxides, r²SCAN's were 14% (0.16 eV) off on average, mostly too small, which passes our bar of 25%. LAK's and HSE06's were 12% off. In amorphous InGaZnO₄, ZnGa₂O₄ and ZnAl₂O₄, seven separations of O 1s from a metal's line, less the same in that metal's own oxide, were 92% (0.23 eV) off in r²SCAN, which misses that bar, though the sources themselves scatter by 0.1 to 0.3 eV. The shifts of metal–metal bonds in GaSe and InSe had the right sign and were 33% too small, but are too few for a test. No shift at a vacancy or a hydride was checked.", "series": "XPS shifts: added H atoms in amorphous Ga–Zn oxide (Ga:Zn = 5:1)", "cell": {"name": "cell 3, site 145", "atoms_with_no_defect": "Ga60 Zn12 O102", "side_Å": 12.83, "film's_density_g/cm³": 5.2}, "charge": "−1", "hydrogen_is": "H on metal", "atoms_within_4_Å_of_the_defect_or_described_below,_by_their_numbers_in_this_cell,_xyz_in_Å": "H 174: 0.00 0.00 0.00; Ga 59: 1.49 0.18 -0.40; Zn 63: -1.61 0.97 1.21; O 82: -1.57 -0.97 1.71; O 164: -1.67 2.04 -0.35; O 153: 2.14 -1.61 -0.53; Zn 62: -1.73 0.87 -1.97; O 165: -0.11 1.04 2.60; O 145: 2.46 1.08 0.88; O 94: 1.72 1.04 -2.00; O 119: -0.50 -2.79 -0.19; Ga 15: 1.10 -2.55 0.72; Ga 6: -2.22 -1.95 0.03; O 87: -2.79 -0.44 -0.92; O 167: -0.69 -0.60 -2.96; O 142: 1.28 -1.70 2.35; Ga 26: -0.08 -0.78 3.15; Ga 3: 1.59 1.76 2.39; Ga 35: 0.95 0.12 -3.40; Zn 71: 1.26 2.99 -2.08", "about_this_form": ["This form came from a search for H on metal, which usually isn't the lowest at this charge: in r²SCAN a hydroxyl beside a metal–metal bond is often lower."], "atoms": [{"line": "O 1s of atom 153", "is": "the most changed O within 4 Å", "neighbours_(and_how_many_O_each_metal_has)": "Ga at 1.87 Å (4 O), Ga at 1.88 Å (4 O), Ga at 1.91 Å (3 O)", "from_the_defect_Å": 2.73, "in_the_perfect_film": "Ga at 1.85 Å (4 O), Ga at 1.88 Å (4 O), Ga at 1.89 Å (4 O)", "moved_from_there_Å": 0.07, "initial-state_shift_in_r²SCAN_eV": 0.68, "of_which_the_change_from_the_perfect_film_eV": -0.26, "shift_with_the_hole_eV": {"r²SCAN": 0.73, "LAK": 0.75, "HSE06": 0.76}}, {"line": "Ga 2p of atom 59", "is": "the nearest metal to an H on metal", "neighbours": "O at 1.83, 1.84 and 1.91 Å; H at 1.55 Å; nearest metal Ga at 2.98 Å", "from_the_defect_Å": 1.55, "in_the_perfect_film": "O at 1.80, 1.82, 1.85 and 1.90 Å; nearest metal Ga at 2.72 Å", "moved_from_there_Å": 0.93, "initial-state_shift_in_r²SCAN_eV": 0.05, "of_which_the_change_from_the_perfect_film_eV": -0.18, "shift_with_the_hole_eV": {"r²SCAN": -0.04, "LAK": -0.07, "HSE06": -0.07}}], "other_atoms_within_4_Å": {"columns": "the atom (and its neighbours), its distance from the defect in Å, its initial-state shift in r²SCAN, and the change in that from the perfect film, in eV", "rows": ["Zn 63 (4 O and 1 H, was 5 O) 2.23 0.25 0.38", "O 82 (Ga3Zn) 2.51 -0.14 0.04", "O 164 (GaZn2) 2.66 -0.41 0.04", "Zn 62 (4 O) 2.76 0.09 0.10", "O 165 (Ga2Zn2) 2.80 0.13 0.20", "O 145 (Ga3) 2.82 0.20 0.14", "O 94 (Ga2Zn) 2.83 -0.09 -0.13", "O 119 (Ga3) 2.84 0.36 0.02", "Ga 15 (4 O) 2.87 0.40 0.00", "Ga 6 (5 O) 2.95 -0.08 0.05", "O 87 (Ga2Zn) 2.97 -0.13 0.14", "O 167 (Ga2Zn) 3.10 0.08 0.11", "O 142 (Ga2Zn) 3.17 -0.08 0.02", "Ga 26 (5 O) 3.25 0.06 0.11", "Ga 3 (4 O) 3.37 0.15 0.17", "Ga 35 (4 O) 3.54 0.10 0.03", "Zn 71 (5 O, was 4 O) 3.85 -0.15 -0.05"]}, "initial-state_shifts_in_r²SCAN_of_the_cell's_102_O": {"mean_change_from_the_perfect_film_of_the_10_within_4_Å_eV": 0.03, "greatest_eV": {"here": 0.77, "at_the_same_sites_in_the_perfect_film": 0.97}, "number_over_+0.8_eV": {"here": 0, "at_the_same_sites_in_the_perfect_film": 2}}, "rough_addition_to_the_shifts_beside_the_defect_if_it_were_alone,_with_no_background_or_free_carriers,_as_a_point_charge_in_the_film's_calculated_static_permittivity_eV": -0.24, "mean_seconds_for_one_hole_on_16_vCPUs,_with_the_last_two_starting_from_r²SCAN's_orbitals": {"the start in PBEsol": 308, "r²SCAN": 424, "LAK": 435, "HSE06": 3882}, "run_times": ["r²SCAN ground state, with core levels and field gradients, in VASP, 2 runs (174 to 175 atoms): 439 to 633 s each on 16 vCPUs (Intel Xeon).", "single points with a core hole in r²SCAN, then LAK, then HSE06, in VASP, 2 runs (175 atoms): 4,775 to 5,325 s each on 16 vCPUs (AMD EPYC).", "LAK ground state, with core levels and field gradients, in VASP (175 atoms): 649 s on 16 vCPUs (AMD EPYC).", "HSE06 ground state, with core levels and field gradients, in VASP (175 atoms): 4,043 s on 16 vCPUs (AMD EPYC)."]}